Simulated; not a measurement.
{"formula": "YCd3", "space_group": "Fm-3m", "property": "plasma frequency and Fermi velocity", "method": {"name": "r²SCAN", "program": "The DFT code and BoltzTraP2 26.3.1", "known_error": "In our tests on 28 metals, its plasma frequencies missed the measured ones by 13% in the median and were mostly too high, most of all in the magnets Fe and FeSn, at 1.7 and 2.6 times the measured."}, "notes": ["BoltzTraP2 interpolated the bands from 195 irreducible k-points. The sums over the Fermi surface are at 300 K, without spin–orbit coupling. The plasma frequency is Drude's, unscreened. All electrons are taken to have one mean free path λ, which isn't calculated. Correlations that make electrons heavier are left out.", "The remaining notes are on the crystal's structure and ground state.", "A real form can lie above another if it is made at high pressure or temperature. DFT can also misrank two forms, as r²SCAN puts rutile above anatase, and hcp Co above bcc."], "values": {"plasma_frequency_eV": 5.39, "rms_fermi_velocity_1e5_m_per_s": 9.07, "resistivity_times_mean_free_path_1e-16_ohm_m2": 15.5}, "structure": {"cell": {"a": 7.13}, "sites": [["Y", "4a", 0, 0, 0], ["Cd", "4b", 0.5, 0.5, 0.5], ["Cd", "8c", 0.25, 0.25, 0.25]], "relaxed_in": "r²SCAN", "starting_structure": "a calculated one from the Materials Project"}, "ground_state": {"method": "r²SCAN", "program": "dft", "energy_above_hull_meV_per_atom": 22, "magnetic_order": "none"}, "notes_on_the_results": {"notes": ["On their own k-mesh, these sums have 0.31 states per eV and atom at the Fermi level.", "The remaining notes are on the crystal's structure and ground state.", "The crystal lies 22 meV per atom above another structure of this formula, a measured one (COD 1524117) in space group Cmcm."]}, "run_times": {"this_property": ["r²SCAN single point with band energies, 5 runs (4 atoms, 8×8×8 k-mesh): from 7 s (bands at 35 k-points) to 22 s (bands at 320 k-points) on 4 vCPUs (AMD EPYC), summing to 64 s.", "BoltzTraP2, band interpolation and Boltzmann transport, 3 runs (4 atoms): from 5 s (1 band, 35 irreducible k-points) to 7 s (2 bands, 195 irreducible k-points) on 4 vCPUs (AMD EPYC), summing to 18 s.", "Together these used 5.5 vCPU-minutes."]}}